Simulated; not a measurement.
{"formula": "La4Rh3", "space_group": "I-43d", "property": "dilute substitutional solute", "of": {"solute": "Mn"}, "method": {"name": "r²SCAN supercell, relaxed in a fixed cell and corrected for its strain", "program": "dft", "known_error": "In pure non-magnetic metals, plain r²SCAN missed 22 measured heats of solution by 0.13 eV on average and up to 0.5, 32 changes of volume by 0.6 Å³ and up to 3.8, with transition metals' the worst, and 18 bindings with a vacancy by 0.07 eV and up to 0.2, and all three heats at saturation were 0.3 to 0.7 eV too high; no compound was checked."}, "notes": ["One atom of Mn took the place of one of La or Rh in a supercell of 56 atoms that repeats every 12.7 Å, and the atoms were relaxed in the fixed cell. Each of two unlike sites was calculated."], "structure": {"cell": {"a": 8.989}, "sites": [["La", "16c", 0.0535, 0.0535, 0.0535], ["Rh", "12a", 0.375, 0, 0.25]], "relaxed_in": "r²SCAN", "starting_structure": "a measured one from the Crystallography Open Database"}, "values": {"replaces": "La", "heat_of_solution_from_its_element_eV": 0.96, "chemical_potential_of_the_replaced_atom_for_that_heat_from_its_element_eV": -0.28, "heat_of_solution_at_saturation_eV": 0.96, "change_of_volume_Å3_per_solute_atom": -16.4, "solute_moment_μB": 4.2}, "ground_state": {"method": "r²SCAN", "program": "dft", "energy_above_hull_meV_per_atom": 0, "magnetic_order": "none"}, "notes_on_the_results": {"notes": ["Its heat of solution on La is 0.96 eV, counted from antiferromagnetic δ-Mn (space group Im-3m, lower in r²SCAN than its usual form). That is for the growth of the host that favours the solute most, with a chemical potential, counted from the element at 0 K, of −0.28 eV for La, in equilibrium with solid LaRh from Alexandria. The heat would be 1.14 eV on Rh, in the growth that favours each. So those differences needn't be site preferences. The Mn prefers the site of La to that of Rh by 0.27 eV where the host is grown poorest in La, and the site of La to that of Rh by 0.10 eV where it is poorest in Rh. None of the compounds of Mn that were calculated would form first in that growth, so the heat at saturation is the same. The higher the heat at saturation, the less dissolves.", "With the Mn on La, relaxing moves the nearest atoms: 3 Rh by 0.59 Å inwards. The Mn ends 0.62 Å off the site, and as nearest neighbours has 6 Rh at 2.68 to 2.86 Å. By the cell's stress and the host's bulk modulus, each atom of Mn would shrink the crystal by 16.4 Å³, or 63% of a mean atom's volume. For the fixed cell's strain, 0.03 eV has been taken off its energy there. For a large misfit, larger cells changed the heats by up to 0.2 eV in our three tests, and may change them by more. The Mn has a moment of 4.15 μB. A real solute's may fluctuate or be screened, which this calculation can't show, and its size and heat depend on it. The cell has a net moment of 4.49 μB, along the solute's.", "On Rh the Mn would change the volume by +8.8 Å³, has a moment of 4.09 μB, and has 8 La at 3.05 to 3.45 Å.", "No site between the atoms was calculated. Each cell was relaxed again after the Mn had been pushed 0.3 Å off its place, so that no symmetry could hold it. That gained no more than 0.02 eV. A lower form may still have been missed. Zero-point motion and the entropy of vibrations are left out."]}, "run_times": {"this_property": ["Choice of a supercell: 3 s on 16 vCPUs (AMD EPYC).", "r²SCAN single point, 3 runs (14 atoms, 500 k-points): 41 to 45 s each on 4 vCPUs (AMD EPYC), summing to 2.1 min.", "r²SCAN single point, 4 runs (56 atoms, spin-polarised): from 60 s (16 k-points) to 7.7 min (5×5×5 k-mesh) on 16 vCPUs (AMD EPYC), summing to 16 min.", "r²SCAN relaxation in a fixed cell, 8 runs (56 atoms, 16 k-points): from 46 s (4 steps) to 9.3 min (spin-polarised, 7 steps) on 16 vCPUs (AMD EPYC), summing to 27 min.", "Together these used 11 vCPU-hours.", "Its runs, timed or not, include those on the perfect crystal, but not any shared ones behind its elements' energies and its competing phases."]}}